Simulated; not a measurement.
{"formula": "Y6IrBi2", "space_group": "P-62m", "property": "a calculation that gave no result", "of": {"calculation": "magnetocrystalline anisotropy", "settings": {"functional": "r2SCAN", "self-consistent": false}}, "method": {"name": "magnetocrystalline anisotropy, for the crystal as relaxed in r²SCAN+rVV10", "program": "dft"}, "notes": ["The remaining notes are on the crystal's structure and ground state.", "r²SCAN+rVV10 can give a metal moments that are too large, or that the real one lacks, and can choose the wrong order."], "structure": {"cell": {"a": 8.343, "c": 4.17}, "sites": [["Y", "3f", 0.3947, 0, 0], ["Y", "3g", 0.7623, 0, 0.5], ["Ir", "1a", 0, 0, 0], ["Bi", "2d", "1/3", "2/3", 0.5]], "relaxed_in": "r²SCAN+rVV10", "starting_structure": "a calculated one from the Alexandria database"}, "ground_state": {"method": "r²SCAN+rVV10", "program": "dft", "energy_above_hull_meV_per_atom": 18, "magnetic_order": "ferromagnetic"}, "notes_on_the_results": {"notes": ["The anisotropy is not settled, since the spins' response to spin–orbit coupling could not be solved."]}, "run_times": {"this_calculation": ["r²SCAN single point with force-theorem magnetic anisotropy, stopped by an error (9 atoms, 225 k-points, spin-polarised): 58 s on 16 vCPUs (AMD EPYC)."]}}